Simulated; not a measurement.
{"formula": "CrB2O4", "space_group": "C2/c", "property": "electric field gradients and quadrupole couplings", "method": {"name": "r²SCAN+U (U = 1 eV on Cr)", "program": "dft", "known_error": "In our tests on 74 crystals, none a known magnet or with a U, 83 quadrupole couplings lay typically 10% from the measured ones, but small ones can be far off, and in four salts with nearly degenerate d orbitals Fe's Mössbauer splittings were mostly 1.6 to 3 times too large."}, "notes": ["The gradients are for atoms at rest. Vzz is the tensor's principal value of largest size. A coupling is the size of eQVzz/h, for the isotope's tabulated quadrupole moment Q (Stone, IAEA, INDC(NDS)-0833, 2021). A site's number counts its element's sites in the structure's order.", "The gradients are those of the magnetic state, whose order, uneven filling of the orbitals or slight distortion can give a site a gradient or an asymmetry that the structure's symmetry forbids. Where it makes a site's atoms differ, the largest is given. An NQR line leaves out the hyperfine field of that order, which would split it.", "The remaining notes are on the crystal's structure and ground state.", "In our tests on oxides, the gap in r²SCAN with a U missed measured ones by 0.5 eV on average, and was about as often too wide as too narrow.", "r²SCAN+U can choose the wrong magnetic order, or give one to a crystal that really has none."], "caution": "Some of these results are doubtful; see the notes after them.", "structure": {"cell": {"a": 9.402, "b": 5.83, "c": 4.415, "beta": 105.65}, "sites": [["Cr", "4e", 0, 0.1679, 0.25], ["B", "8f", 0.1914, 0.3931, 0.8858], ["O", "8f", 0.1447, 0.1614, 0.9822], ["O", "8f", 0.1461, 0.4194, 0.5503]], "relaxed_in": "r²SCAN+U (U = 1 eV on Cr)", "starting_structure": "a calculated one from the Open Quantum Materials Database"}, "values": {"sites": {"Cr": {"Vzz_1e21_V_per_m2": 7.23, "asymmetry": 0.21, "isotope": "53Cr", "quadrupole_coupling_size_MHz": 26.2, "highest_NQR_line_MHz": 13.2}, "B": {"Vzz_1e21_V_per_m2": -0.63, "asymmetry": 0.8, "Vzz_axis": "at 30° to its shortest bond (to O)", "isotope": "11B", "quadrupole_coupling_size_MHz": 0.622, "highest_NQR_line_MHz": 0.343}, "O1": {"Vzz_1e21_V_per_m2": -7.52, "asymmetry": 0.04, "isotope": "17O", "quadrupole_coupling_size_MHz": 4.66, "highest_NQR_line_MHz": 1.4}, "O2": {"Vzz_1e21_V_per_m2": -9.54, "asymmetry": 0.95, "isotope": "17O", "quadrupole_coupling_size_MHz": 5.9, "highest_NQR_line_MHz": 1.57}}}, "ground_state": {"method": "r²SCAN+U", "program": "dft", "energy_above_hull_meV_per_atom": 70, "magnetic_order": "antiferromagnetic"}, "notes_on_the_results": {"notes": ["By Löwdin's projections, B's p orbital along the axis of Vzz holds 0.61 electrons, and the two across it 0.57 each on average. These counts move charge from anions to cations, so they compare only between sites with like neighbours, and to about 0.03 electron. In our tests an imbalance of under 0.2 electron followed the gradient poorly.", "Where the asymmetry is near 1, Vzz's sign and axis say little.", "The remaining notes are on the crystal's structure and ground state.", "The lowest calculated mixture of competing phases rests on the fitted energy of Cr, with which that metal's compounds are usually off by 0.1 eV for each of its atoms, and seldom by over 0.3. Alloys and other metal-rich compounds of Cr are left out in r²SCAN+U, and one of them might lower the mixture.", "The electrons with a U may settle in several states, and this is the lowest that a search found in this cell."]}, "run_times": {"this_property": ["r²SCAN+U single point with electric field gradients (14 atoms, 324 k-points, spin-polarised): 19 s on 16 vCPUs (AMD EPYC).", "r²SCAN+U single point (14 atoms, 324 k-points, spin-polarised): 33 s on 16 vCPUs (AMD EPYC).", "Together these used 14 vCPU-minutes."]}}